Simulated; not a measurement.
{"formula": "Rb3Cd2MnCl9", "space_group": "P-3m1", "property": "band gap", "method": {"name": "HSE06, without phonons or spin–orbit coupling", "program": "dft", "known_error": "We have no test on such magnets, and in our tests on 44 magnetic insulators of 3d metals HSE06 missed the measured gap by 0.7 eV on average."}, "notes": ["Whether the gap is direct is judged in the zone of the magnetic cell, which is twice as large as the crystal's primitive cell and folds its bands.", "Excitations within a partly filled d shell can absorb light far below this gap.", "The remaining notes are on the crystal's structure and ground state.", "r²SCAN+U+rVV10 can choose the wrong magnetic order, or give one to a crystal that really has none."], "structure": {"cell": {"a": 7.249, "c": 8.881}, "sites": [["Rb", "1a", 0, 0, 0], ["Rb", "2d", "1/3", "2/3", 0.3326], ["Cd", "2d", "1/3", "2/3", 0.8285], ["Mn", "1b", 0, 0, 0.5], ["Cl", "3e", 0.5, 0, 0], ["Cl", "6i", 0.1635, 0.8365, 0.6625]], "relaxed_in": "r²SCAN+U+rVV10 (U = 1.7 eV on Mn)", "starting_structure": "a calculated one from the Alexandria database"}, "values": {"band_gap_eV": 3.13, "gap_type": "indirect", "least_direct_gap_eV": 3.43, "sizes_of_the_largest_moments_within_atomic_spheres_μB": {"Mn": 4.47}}, "ground_state": {"method": "r²SCAN+U+rVV10", "program": "dft", "energy_above_hull_meV_per_atom": 16, "band_gap_eV": 2.45, "magnetic_order": "antiferromagnetic"}, "run_times": {"this_property": ["HSE06 single point with band energies (30 atoms, 12 k-points, bands at 4 k-points, spin-polarised): 80 s on 32 vCPUs (Intel Xeon)."]}}